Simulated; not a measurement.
{"formula": "ScHf4In", "space_group": "Cmmm", "property": "magnetic ground state among collinear orders", "method": {"name": "r²SCAN", "program": "dft", "known_error": "On metals with no moment on V to Ni or in an f shell in our tests, it told rightly whether a magnet has a net moment or is an antiferromagnet in 4 of 7, gave moments to 7 of 18 that have no magnetic order, and made weak magnets' moments several times too large. Its competing phases and elements may have used any of our builds. Put on one zero, their energies agreed within 0.13 meV per atom in nine of ten, but about one magnetic run in fifty ended in another state."}, "notes": ["The moments are spins alone, and a site's is that within a sphere whose radius is about 0.4 of its atom's shortest bond.", "A label such as Hf1 counts that element's sites, in the structure's order.", "The values with spin–orbit coupling rest on a further run, with no atom moved and the spins started along c. All the others leave it out.", "The polarisation is averaged over about 0.1 eV."], "caution": "Some of these results are doubtful; see the notes after them.", "structure": {"cell": {"a": 4.409, "b": 14.132, "c": 4.326}, "sites": [["Sc", "2a", 0, 0, 0], ["Hf", "4i", 0, 0.3279, 0], ["Hf", "4j", 0, 0.1757, 0.5], ["In", "2c", 0.5, 0, 0.5]], "relaxed_in": "r²SCAN", "starting_structure": "a calculated one from the Alexandria database"}, "values": {"magnetic_order": "ferromagnetic", "kind_of_order_is_decided_in_this_method": false, "net_moment_μB_per_formula_unit": 0.46, "magnetisation_T": 0.04, "site_moments_μB": {"Sc": 0.15, "Hf1": 0.05}, "spin_polarisation_at_fermi_level_percent": 24, "with_spin_orbit": {"net_spin_moment_μB_per_formula_unit": 0.43}, "without_it_on_the_same_k_points": {"net_spin_moment_μB_per_formula_unit": 0.44}, "list_of_orders": [{"order": "parallel spins", "energy_meV_per_magnetic_atom": 0}, {"order": "no moments", "energy_meV_per_magnetic_atom": 0.6}]}, "ground_state": {"method": "r²SCAN", "program": "dft", "energy_above_hull_meV_per_atom": 35}, "notes_on_the_results": {"notes": ["By their coarse meshes of k-points, the list's energies can be several meV off.", "The magnetic order is undecided, since the lowest states are too close to rank with confidence. One of them has no moments, and the values are for another. DFT often gives a metal weak moments that the real one lacks, so this one's may not be real.", "This is the lowest state found from seven collinear starts. The list's distances and energies, per Sc, are from rougher runs with fewer k-points, on the structure relaxed from parallel spins. With the two compared states relaxed and with the full k-points, the best other state lies 2.7 meV per Sc higher."]}}